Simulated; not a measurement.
{"formula": "Zn2Pt3O8", "space_group": "C2/m", "property": "phonon spectrum", "method": {"name": "harmonic phonons by finite displacements in r²SCAN", "program": "Our DFT code for the forces and phonopy 4.13 for the interpolation, with our own scripts for the force constants and sums", "known_error": "In our tests of r²SCAN, 11 of 136 crystals with a measured structure had an imaginary mode, and in 7 crystals whose lowest mode was at 20i to 73i cm⁻¹, VASP's lay within 9 cm⁻¹ of it."}, "notes": ["The force constants are from frozen waves at 6 distinct wavevectors, on a superlattice that is at least 10 Å across.", "The LO–TO splitting is from Born charges and ε∞ found by perturbation theory in our DFT code with r²SCAN.", "The optical frequencies at Γ are without the shift of the longitudinal modes.", "The zone's boundary is listed only where a wave doubles the cell.", "The dispersion's lines are in the reciprocal axes of the conventional cell, and run from Γ up to the wave that doubles the primitive cell. A point with * is interpolated, which is least sure for the lowest branches, and can make a real mode imaginary. At ζ = 0 the longitudinal modes have their shift for that direction. A mode with * that lies below the lowest calculated one may be the interpolation's own error.", "A negative frequency is an imaginary one.", "Wavevectors q are in the reciprocal axes of the conventional cell.", "The values leave out spin–orbit coupling.", "The remaining notes are on the crystal's structure and ground state.", "The gap of an oxide of Zn, Cd, In or tetravalent Sn in r²SCAN is often half the real one."], "caution": "Some of these results are doubtful; see the notes after them.", "values": {"has_imaginary_modes": true, "most_imaginary_frequency_cm-1": -11, "most_imaginary_at": "q = (1, 0, 0)", "highest_frequency_cm-1": 699, "optical_frequencies_at_gamma_cm-1": [116, 136, 139, 145, 149, 169, 179, 190, 194, 206, 255, 263, 294, 305, 312, 351, 408, 441, 509, 511, 524, 524, 535, 544, 546, 554, 565, 582, 585, 592, 595, 606, 619, 625, 663, 682], "highest_longitudinal_frequency_at_gamma_cm-1": 699, "frequencies_at_zone_boundary_cm-1": {"q = (1, 0, 0)": [-11, 45, 103, 112, 117, 129, 136, 151, 167, 171, 189, 199, 208, 256, 269, 298, 303, 313, 360, 416, 437, 462, 497, 517, 520, 524, 551, 551, 559, 578, 579, 586, 587, 612, 621, 632, 634, 682, 687], "q = (1, 0, 1/2)": [70, 88, 92, 104, 120, 124, 126, 153, 154, 165, 181, 188, 209, 243, 273, 288, 301, 304, 374, 411, 441, 477, 480, 528, 529, 539, 549, 553, 558, 564, 576, 585, 590, 610, 618, 626, 642, 674, 689], "q = (1/2, 1/2, 0)": [75, 82, 87, 106, 126, 132, 141, 151, 161, 163, 186, 186, 226, 228, 275, 290, 295, 334, 373, 382, 426, 487, 511, 519, 528, 534, 538, 544, 553, 566, 569, 606, 611, 616, 618, 634, 648, 666, 685], "q = (0, 0, 1/2)": [84, 87, 95, 95, 114, 140, 148, 148, 153, 168, 189, 196, 201, 230, 275, 296, 299, 313, 383, 415, 426, 493, 514, 518, 532, 541, 552, 552, 554, 562, 579, 592, 595, 601, 614, 619, 625, 678, 684], "q = (1/2, 1/2, 1/2)": [85, 96, 101, 115, 126, 139, 139, 153, 162, 162, 183, 201, 205, 225, 230, 291, 304, 328, 396, 397, 423, 490, 496, 521, 522, 536, 542, 554, 555, 572, 578, 579, 599, 612, 620, 628, 653, 667, 681]}, "dispersion_cm-1": {"(ζ, 0, 0)": {"ζ = 0": [0, 0, 0, 116, 139, 145, 145, 169, 170, 179, 194, 206, 211, 255, 263, 294, 305, 312, 351, 408, 451, 511, 512, 524, 524, 535, 545, 554, 565, 577, 582, 586, 592, 595, 606, 619, 625, 680, 682], "ζ = 1/2*": [-17, 32, 73, 113, 122, 138, 140, 164, 172, 173, 195, 201, 209, 256, 266, 301, 304, 307, 352, 411, 444, 493, 505, 519, 525, 530, 545, 546, 559, 577, 581, 585, 587, 610, 619, 625, 630, 680, 685], "ζ = 7/12*": [-17, 36, 83, 113, 119, 137, 138, 161, 171, 173, 196, 198, 209, 256, 267, 300, 306, 306, 353, 412, 442, 486, 503, 518, 525, 527, 546, 547, 559, 577, 581, 585, 587, 610, 620, 628, 631, 681, 685], "ζ = 1": [-11, 45, 103, 112, 117, 129, 136, 151, 167, 171, 189, 199, 208, 256, 269, 298, 303, 313, 360, 416, 437, 462, 497, 517, 520, 524, 551, 551, 559, 578, 579, 586, 587, 612, 621, 632, 634, 682, 687]}, "(0, ζ, 0)": {"ζ = 0": [0, 0, 0, 116, 136, 145, 148, 149, 169, 179, 190, 197, 206, 255, 263, 294, 305, 312, 351, 408, 441, 509, 511, 524, 534, 535, 544, 545, 554, 575, 582, 585, 595, 606, 611, 625, 663, 670, 682], "ζ = 1/2*": [43, 80, 100, 113, 123, 124, 145, 155, 161, 170, 179, 187, 226, 228, 274, 291, 296, 333, 375, 386, 424, 487, 502, 520, 529, 531, 534, 551, 553, 570, 572, 608, 611, 613, 619, 627, 654, 665, 685], "ζ = 1": [-11, 45, 103, 112, 117, 129, 136, 151, 167, 171, 189, 199, 208, 256, 269, 298, 303, 313, 360, 416, 437, 462, 497, 517, 520, 524, 551, 551, 559, 578, 579, 586, 587, 612, 621, 632, 634, 682, 687]}, "(0, 0, ζ)": {"ζ = 0": [0, 0, 0, 116, 138, 139, 145, 156, 169, 179, 190, 194, 206, 255, 264, 294, 305, 313, 351, 408, 441, 511, 524, 524, 534, 535, 545, 546, 560, 565, 582, 592, 595, 606, 619, 625, 629, 682, 685], "ζ = 1/4*": [41, 44, 87, 114, 127, 128, 147, 155, 159, 176, 179, 186, 223, 243, 267, 296, 304, 310, 368, 411, 435, 508, 518, 520, 532, 538, 547, 548, 555, 569, 576, 587, 602, 605, 616, 621, 627, 680, 685], "ζ = 1/2": [84, 87, 95, 95, 114, 140, 148, 148, 153, 168, 189, 196, 201, 230, 275, 296, 299, 313, 383, 415, 426, 493, 514, 518, 532, 541, 552, 552, 554, 562, 579, 592, 595, 601, 614, 619, 625, 678, 684]}}, "density_of_states": {"bin_width_cm-1": 40, "percent_of_modes": [1, 3, 7, 11, 8, 5, 3, 7, 1, 3, 4, 0, 7, 13, 10, 10, 4, 3], "percent_imaginary": "<0.1"}, "mean_frequency_cm-1": null, "zero_point_energy_meV_per_atom": null, "vibrational_entropy_J_per_K_mol_atoms": null, "isochoric_heat_capacity_J_per_K_mol_atoms": null}, "structure": {"cell": {"a": 9.559, "b": 6.022, "c": 5.319, "beta": 100.87}, "sites": [["Zn", "4i", 0.3056, 0, 0.9224], ["Pt", "2a", 0, 0, 0], ["Pt", "4h", 0, 0.2509, 0.5], ["O", "4i", 0.1049, 0, 0.3643], ["O", "4i", 0.3935, 0, 0.6225], ["O", "8j", 0.1224, 0.2273, 0.8569]], "relaxed_in": "r²SCAN", "starting_structure": "a calculated one from the Alexandria database"}, "ground_state": {"method": "r²SCAN", "program": "our DFT code", "energy_above_hull_meV_per_atom": 40, "magnetic_order": "none"}, "notes_on_the_results": {"notes": ["There are imaginary modes at 1 of the 6 wavevectors that were calculated. The lowest calculated mode is 11i cm⁻¹ at the zone-boundary point q = (1, 0, 0). It has 80% of its kinetic energy on Pt and 16% on O, and moves the atoms mostly along b. So the crystal would probably distort at 0 K, unless zero-point motion prevents it. Heat can make such a structure stable, which harmonic phonons can't show.", "The sums over the modes don't count as values, since they need every mode to be real. With every imaginary mode taken as a real one of the same size, the sums over the zone give a mean frequency of 380 cm⁻¹, a zero-point energy of 70.7 meV per atom, and at 298 K an entropy of 18.7 and a heat capacity of 18.4 J/(K·mol of atoms). The lowest gap in the spectrum runs from 275 to 288 cm⁻¹."]}, "run_times": {"this_property": ["Our DFT code, r²SCAN single point (13 atoms, 192 k-points): 16 s on 4 vCPUs (AMD EPYC).", "Our DFT code, r²SCAN single point, 105 runs: from 10 s (13 atoms, 192 k-points) to 25 s (26 atoms, 96 k-points) on 16 vCPUs (AMD EPYC), summing to 32 min.", "Our DFT code, r²SCAN DFPT permittivity and Born charges with their ground state (13 atoms, 5×5×5 k-mesh, further k-points of its own for the field's response): 18 s on 16 vCPUs (AMD EPYC).", "phonopy, phonon spectrum and thermal properties from given force constants (13 atoms): 5 s on 4 vCPUs (AMD EPYC).", "phonopy, phonon density of states from given force constants (13 atoms): 3 s on 4 vCPUs (AMD EPYC).", "phonopy, phonon dispersion from given force constants (13 atoms): 2 s on 4 vCPUs (AMD EPYC).", "Together these used 8.5 vCPU-hours."]}}